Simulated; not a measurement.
{"formula": "CsSbO2", "space_group": "C2/c", "property": "phonon spectrum", "method": {"name": "harmonic phonons by finite displacements in r²SCAN", "program": "The DFT code for the forces and phonopy 4.13 for the interpolation, with our own scripts for the force constants and sums", "known_error": "In our tests of r²SCAN on insulators without moments, the highest optical frequency at Γ, without any longitudinal shift, was typically 1.3% from the measured one (91 crystals) and the entropy at 298 K 1.2% (62), with nine in ten within about 6 and 4%, but one soft polar mode was 30% too low."}, "notes": ["The force constants are from frozen waves at 6 distinct wavevectors, on a superlattice that is at least 11 Å across.", "The LO–TO splitting is from Born charges and ε∞ found by perturbation theory with r²SCAN.", "The optical frequencies at Γ are without the shift of the longitudinal modes.", "The sums over the modes are given whether or not the crystal survives to each temperature, and leave out anharmonicity and thermal expansion.", "An instability between the calculated wavevectors could be missed, as could a weak one to a uniform strain.", "The Debye temperature is that of a Debye spectrum with the same mean frequency, and can lie far from the usual one, which rests on the sound waves.", "Wavevectors q are in the reciprocal axes of the conventional cell. After ≡ comes the shortest equivalent one.", "The values leave out spin–orbit coupling.", "The remaining notes are on the crystal's structure and ground state.", "The gap in r²SCAN is typically 20 to 30% too narrow, by our tests."], "caution": "Some of these results are doubtful; see the notes after them.", "values": {"has_imaginary_modes": false, "highest_frequency_cm-1": 654, "optical_frequencies_at_gamma_cm-1": [49, 57, 67, 69, 71, 81, 89, 137, 160, 177, 218, 223, 277, 317, 403, 415, 424, 539, 576, 611, 626], "highest_longitudinal_frequency_at_gamma_cm-1": 654, "frequencies_at_zone_boundary_cm-1": {"q = (1, 0, 0) ≡ (0, 1, 0)": [27, 44, 46, 50, 51, 63, 66, 70, 72, 99, 145, 162, 185, 218, 223, 278, 328, 411, 418, 424, 538, 577, 616, 653], "q = (1/2, 1/2, 0)": [31, 39, 40, 47, 54, 67, 68, 75, 87, 90, 143, 164, 179, 219, 222, 295, 324, 399, 413, 428, 558, 579, 612, 640], "q = (0, 0, 1/2)": [33, 33, 53, 53, 64, 64, 74, 74, 87, 87, 156, 156, 190, 190, 285, 285, 380, 380, 449, 449, 585, 585, 611, 611], "q = (1/2, 1/2, 1/2)": [37, 44, 46, 55, 60, 62, 71, 76, 88, 94, 156, 160, 189, 194, 286, 286, 376, 388, 433, 435, 589, 590, 608, 625], "q = (1, 0, 1/2)": [42, 42, 53, 53, 60, 60, 72, 72, 92, 92, 160, 160, 194, 194, 294, 294, 371, 371, 440, 440, 588, 588, 617, 617]}, "dispersion_cm-1": {"(ζ, 0, 0)": {"ζ = 0": [0, 0, 0, 49, 57, 69, 69, 71, 81, 111, 137, 160, 177, 218, 223, 306, 317, 403, 415, 424, 576, 578, 611, 626], "ζ = 1/4": [14, 18, 37, 49, 57, 66, 67, 69, 83, 106, 139, 162, 177, 218, 222, 306, 318, 400, 414, 426, 574, 577, 611, 629], "ζ = 1/2*": [19, 30, 47, 53, 59, 61, 68, 74, 83, 93, 143, 165, 178, 219, 222, 300, 320, 398, 414, 428, 563, 578, 614, 636], "ζ = 3/4*": [37, 39, 45, 47, 54, 60, 68, 76, 77, 93, 145, 163, 182, 218, 222, 287, 326, 404, 416, 427, 546, 578, 616, 647], "ζ = 1": [27, 44, 46, 50, 51, 63, 66, 70, 72, 99, 145, 162, 185, 218, 223, 278, 328, 411, 418, 424, 538, 577, 616, 653]}, "(0, ζ, 0)": {"ζ = 0": [0, 0, 0, 49, 57, 67, 69, 81, 89, 92, 137, 160, 177, 218, 223, 277, 332, 408, 415, 424, 539, 576, 611, 654], "ζ = 1/4*": [11, 16, 18, 51, 54, 64, 68, 78, 90, 93, 138, 161, 178, 218, 223, 278, 332, 408, 415, 424, 539, 577, 612, 654], "ζ = 1/2*": [20, 31, 35, 49, 53, 60, 65, 74, 85, 97, 141, 161, 181, 218, 223, 278, 330, 409, 416, 424, 538, 577, 614, 653], "ζ = 3/4*": [26, 43, 45, 47, 49, 63, 63, 71, 78, 98, 144, 162, 183, 218, 223, 278, 329, 410, 417, 424, 538, 577, 615, 653], "ζ = 1": [27, 44, 46, 50, 51, 63, 66, 70, 72, 99, 145, 162, 185, 218, 223, 278, 328, 411, 418, 424, 538, 577, 616, 653]}, "(0, 0, ζ)": {"ζ = 0": [0, 0, 0, 49, 57, 68, 69, 71, 81, 92, 144, 160, 177, 218, 223, 317, 403, 415, 424, 477, 548, 576, 611, 626], "ζ = 1/8*": [3, 18, 33, 53, 56, 62, 70, 75, 82, 89, 137, 162, 178, 214, 232, 314, 398, 406, 426, 478, 552, 578, 610, 627], "ζ = 1/4*": [22, 34, 48, 50, 62, 63, 72, 78, 82, 86, 128, 167, 182, 203, 251, 306, 388, 392, 429, 476, 563, 581, 608, 628], "ζ = 3/8*": [31, 40, 48, 50, 62, 70, 73, 75, 85, 86, 137, 169, 187, 192, 270, 296, 382, 383, 436, 465, 577, 585, 606, 622], "ζ = 1/2": [33, 33, 53, 53, 64, 64, 74, 74, 87, 87, 156, 156, 190, 190, 285, 285, 380, 380, 449, 449, 585, 585, 611, 611]}}, "density_of_states": {"bin_width_cm-1": 40, "percent_of_modes": [6, 28, 8, 4, 10, 4, 2, 5, 2, 5, 8, 1, 0, 1, 7, 7, 1]}, "mean_frequency_cm-1": 244, "mean_frequency_by_element_cm-1": {"Cs": 62, "Sb": 160, "O": 378}, "debye_temperature_of_the_mean_frequency_K": 469, "widest_gap_cm-1": 60, "branch_groups": [{"branches": 10, "range_cm-1": [0, 112], "kinetic_energy_percent": {"Cs": 60, "Sb": 32}}, {"branches": 10, "range_cm-1": [128, 478], "kinetic_energy_percent": {"O": 75, "Sb": 24}}, {"branches": 4, "range_cm-1": [538, 654], "kinetic_energy_percent": {"O": 91}}], "zero_point_energy_meV_per_atom": 45.5, "vibrational_free_energy_meV_per_atom": {"50 K": 44, "100 K": 39, "200 K": 17, "298 K": -13, "600 K": -145, "1000 K": -377}, "vibrational_entropy_J_per_K_mol_atoms": {"50 K": 6.8, "100 K": 14.4, "200 K": 25.5, "298 K": 33.5, "600 K": 49.4, "1000 K": 61.8}, "isochoric_heat_capacity_J_per_K_mol_atoms": {"50 K": 8.8, "100 K": 13.4, "200 K": 18.6, "298 K": 21.2, "600 K": 23.8, "1000 K": 24.5}, "isochoric_specific_heat_at_298_K_J_per_g_K": 0.296, "mean_on_site_force_constant_N_per_m": {"Cs": 34, "Sb": 334, "O": 165}, "rms_displacement_along_one_axis_at_298_K_Å": null, "rms_displacement_along_one_axis_at_0_K_Å": null, "rms_displacement_by_axis_at_298_K_Å": null}, "structure": {"cell": {"a": 8.119, "b": 10.004, "c": 5.583, "beta": 121.77}, "sites": [["Cs", "4e", 0, 0.1478, 0.25], ["Sb", "4e", 0, 0.5797, 0.25], ["O", "8f", 0.1706, 0.4577, 0.2012]], "relaxed_in": "r²SCAN", "starting_structure": "a measured one from the Crystallography Open Database"}, "ground_state": {"method": "r²SCAN", "program": "dft", "energy_above_hull_meV_per_atom": 0, "magnetic_order": "none"}, "notes_on_the_results": {"notes": ["No mode is imaginary at the wavevectors that were calculated. Between them the interpolation dips to 10i cm⁻¹ in a few modes, which is probably its own error. Calculated directly at q = (1/4, 0, 0), where it gave 10i, the lowest mode is 14 cm⁻¹.", "The zone's boundary is listed only where a wave doubles the cell. The softest mode there has 45% of its kinetic energy on Cs, 43% on Sb and 12% on O.", "The displacements are unsettled and may be far off, and the sums at 50 to 200 K are less sure than the rest, since they rest on the longest waves, which the interpolation makes too soft.", "The dispersion's lines are in the reciprocal axes of the conventional cell, and run from Γ up to the wave that doubles the primitive cell. A point with * is interpolated, which is least sure for the lowest branches, and can make a real mode imaginary. At ζ = 0 the longitudinal modes have their shift for that direction. Here the interpolation may well make the lowest modes too soft."]}, "run_times": {"this_property": ["r²SCAN single point, 59 runs: from 10 s (8 atoms, 96 k-points) to 37 s (16 atoms, 48 k-points) on 4 vCPUs (AMD EPYC), summing to 26 min.", "r²SCAN single point, 6 runs (64 atoms, 15 k-points): 27 to 43 s each on 16 vCPUs (AMD EPYC), summing to 3.8 min.", "r²SCAN DFPT permittivity and Born charges with their ground state (8 atoms, 80 k-points, further k-points of its own for the field's response): 12 s on 16 vCPUs (AMD EPYC).", "phonopy, phonon spectrum and thermal properties from given force constants (8 atoms): 3 s on 4 vCPUs (AMD EPYC).", "phonopy, phonon density of states from given force constants (8 atoms): 2 s on 4 vCPUs (AMD EPYC).", "phonopy, phonon dispersion from given force constants (8 atoms): 2 s on 4 vCPUs (AMD EPYC).", "Together these used 2.8 vCPU-hours."]}}